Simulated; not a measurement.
{"formula": "Sr6PtAg5", "space_group": "Cmmm", "property": "electric field gradients and quadrupole couplings", "method": {"name": "r²SCAN", "program": "dft", "known_error": "These runs use's own PAW data, which differ from the ground state's."}, "notes": ["The gradients are for atoms at rest. Vzz is the tensor's principal value of largest size. A coupling is the size of eQVzz/h, for the isotope's tabulated quadrupole moment Q (Stone, IAEA, INDC(NDS)-0833, 2021). A site's number counts its element's sites in the structure's order.", "Spin–orbit coupling is left out, which can move the gradients at and beside Pt. In our tests it moved some heavy elements' by next to nothing, and Bi's in Bi₂Se₃ by over half.", "We haven't compared a gradient at Pt with measurement, so the known error doesn't cover it."], "caution": "Some of these results are doubtful; see the notes after them.", "structure": {"cell": {"a": 5.421, "b": 16.33, "c": 7.736}, "sites": [["Sr", "4k", 0, 0, 0.2363], ["Sr", "8n", 0, 0.3399, 0.2444], ["Pt", "2b", 0.5, 0, 0], ["Ag", "2c", 0.5, 0, 0.5], ["Ag", "4i", 0, 0.1759, 0], ["Ag", "4j", 0, 0.1684, 0.5]], "relaxed_in": "r²SCAN", "starting_structure": "a calculated one from the Alexandria database"}, "values": {"sites": {"Sr1": {"Vzz_1e21_V_per_m2": 1.64, "asymmetry": 0.44, "isotope": "87Sr", "quadrupole_coupling_size_MHz": 12.1, "highest_NQR_line_MHz": 1.98}, "Sr2": {"Vzz_1e21_V_per_m2": null}, "Pt": {"Vzz_1e21_V_per_m2": 1.13, "asymmetry": 0.25, "Vzz_axis": "along b"}, "Ag1": {"Vzz_1e21_V_per_m2": -1.96, "asymmetry": 0.09}, "Ag2": {"Vzz_1e21_V_per_m2": null}, "Ag3": {"Vzz_1e21_V_per_m2": null}}}, "ground_state": {"method": "r²SCAN", "program": "dft", "energy_above_hull_meV_per_atom": 66, "magnetic_order": "none"}, "notes_on_the_results": {"notes": ["In 10²¹ V/m², Vzz comes out as −0.93 (asymmetry 0.49) at Sr2, −0.24 (asymmetry 0.88) at Ag2 and +0.98 (asymmetry 0.56) at Ag3. That isn't given as a value, since it changes much with the k-points.", "By Löwdin's projections in the DFT code, Pt's d orbitals hold 9.22 electrons, and dxy + dx²−y² − (dxz + dyz)/2 − dz² is 0.00, with z along the axis of Vzz. These counts move charge from anions to cations, so they compare only between sites with like neighbours, and to about 0.03 electron. A positive imbalance makes Vzz more positive, but uneven p orbitals, which aren't counted, often outweigh it.", "The gradient at Pt is what is left of large parts that cancel.", "At Sr1 and Ag1, a coarser mesh of k-points may change the gradient by up to a quarter, or by 0.04 × 10²¹ V/m² where it is small.", "Where the asymmetry is near 1, Vzz's sign and axis say little."]}, "run_times": {"this_property": ["r²SCAN single point with electric field gradients (12 atoms, 540 k-points): 2.4 min on 4 vCPUs (Intel Xeon).", "r²SCAN single point with electric field gradients on a coarser k-mesh as a check (12 atoms, 270 k-points): 69 s on 4 vCPUs (Intel Xeon).", "r²SCAN single point (12 atoms, 270 k-points): 17 s on 16 vCPUs (Intel Xeon).", "Together these used 19 vCPU-minutes."]}}